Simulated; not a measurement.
{"formula": "Zr3PdAl3Ge2", "space_group": "P-62m", "property": "orbital make-up of the electronic states", "method": {"name": "r²SCAN, with Löwdin's projections of the states", "program": "our DFT code", "known_error": "In our tests on 61 crystals, our DFT code and VASP agreed within 0.05 eV on a centre and 1 point on a share nine times in ten, but another choice of orbitals often changes a share by 10 to 60% of itself, and typically moves a centre by 0.1 eV, or by 0.3 for an early metal's d and 0.7 for a metal's p."}, "notes": ["Our DFT code projects the states on free atoms' orbitals, made orthogonal by Löwdin's method, and our own script averages over energy, so counts and shares are approximate.", "A shell's centre is the mean energy of the middle 80% of its filled states, over all its element's atoms, and its marks are the means around their 10% and 90% points. Its count includes its share of the bonds, so a formally empty shell has one too.", "Energies are from the Fermi level, and states are counted down to −12 eV, or −17 for Zr 4d, Al 3p, Ge 4s and Ge 4p. A shell may have gaps between its marks, so its centre is a mean and needn't be a level. Weight in a distant band can pull a mark far out, and the centre too.", "Densities of states are of both spins, and are converged to about 5%, except beside narrow peaks and in dips. Those at the Fermi level are averaged over about 0.1 eV, so beside a steep edge they take in its tail.", "The rest of the states lies in shells that aren't named, such as most elements' outer s, or in no orbital, as between the atoms. Most metals' empty p shells aren't projected on, so their neighbours' counts and shares take in part of that weight."], "caution": "The crystal's structure or ground state is in some doubt; see the notes after the results.", "values": {"filled_shells": {"Zr 4d": {"electrons_per_atom": 3.2, "centre_eV": -2.38, "lower_mark_eV": -6.5, "upper_mark_eV": -0.2}, "Pd 4d": {"electrons_per_atom": 9.3, "centre_eV": -4.64, "lower_mark_eV": -5.9, "upper_mark_eV": -2.9}, "Al 3p": {"electrons_per_atom": 2.2, "centre_eV": -3.9, "lower_mark_eV": -8.7, "upper_mark_eV": -0.9}, "Ge 4s": {"electrons_per_atom": 1.2, "centre_eV": -9.74, "lower_mark_eV": -10.9, "upper_mark_eV": -5.8}, "Ge 4p": {"electrons_per_atom": 3.0, "centre_eV": -3.73, "lower_mark_eV": -6.5, "upper_mark_eV": -1.8}}, "states_at_the_fermi_level_per_eV_per_atom": 0.56, "mean_states_per_eV_per_atom_in_ranges_from_the_fermi_level": {"−1.5 to 0 eV": 0.42, "−0.3 to 0 eV": 0.62, "0 to 0.3 eV": 0.62, "0 to 1.5 eV": 0.54}, "shares_at_the_fermi_level_percent": {"Zr 4d": 73, "Al 3p": 9, "Pd 4d": 4, "Ge 4p": 4, "the rest": 9}, "states_at_the_fermi_level_per_eV_per_atom_of_its_element": {"Zr 4d": 1.23, "Pd 4d": 0.19, "Al 3p": 0.15, "Ge 4s": 0.006, "Ge 4p": 0.096}}, "structure": {"cell": {"a": 6.81, "c": 3.914}, "sites": [["Zr", "3f", 0.4129, 0, 0], ["Pd", "1a", 0, 0, 0], ["Al", "3g", 0.7581, 0, 0.5], ["Ge", "2d", "1/3", "2/3", 0.5]], "relaxed_in": "r²SCAN", "starting_structure": "a calculated one from the Alexandria database"}, "ground_state": {"method": "r²SCAN", "program": "our DFT code", "energy_above_hull_meV_per_atom": 70, "magnetic_order": "ferromagnetic"}, "notes_on_the_results": {"notes": ["Within 1.5 eV of the Fermi level the density of states, per eV and atom and averaged over about 0.1 eV, is highest (0.69) at +1.30 eV. Within 1.5 eV of the Fermi level it is lowest (0.27) at −1.35 eV.", "The remaining notes are on the crystal's structure and ground state.", "DFT often gives a metal weak moments that the real one lacks, so this one's may not be real."]}, "run_times": {"this_property": ["Our DFT code, r²SCAN single point with density of states (9 atoms, 324 k-points, 2,057-point k-mesh for the density of states, spin-polarised): 30 s on 16 vCPUs (AMD EPYC)."]}}